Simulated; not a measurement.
{"formula": "Na2PtH6", "space_group": "Fm-3m", "property": "point defect", "of": {"defect": "Mg on Na's site"}, "method": {"name": "HSE06 supercell at one k-point, with the atoms held where r²SCAN left them after a search in PBEsol, and corrected for its size", "program": "VASP 6.6.1, with our DFT code for the band gap and the permittivities, and pydefect 0.10.1 for the correction"}, "notes": ["Only the nearest neighbours are listed, so longer bonds may be left out.", "A shallow level's depth isn't the hybrid's own, since the model takes its mass and permittivity from the study in r²SCAN. In such a compound of Pt, HSE06's gap may be too wide as well as too narrow, and the levels' depths err with it.", "The remaining notes are on the crystal's structure and ground state.", "The gap in r²SCAN is typically 20 to 30% too narrow, by our tests.", "With spin–orbit coupling a gap in r²SCAN is usually too narrow, so it needn't be nearer the real one than the gap without."], "values": {"host_band_gap_eV": 4.61, "stable_charges": [1, 0], "transition_levels": [{"charges": "+1/0", "above_valence_band_eV": 4.48, "below_conduction_band_eV": 0.13, "kind": "shallow donor"}]}, "structure": {"cell": {"a": 7.266}, "sites": [["Na", "8c", 0.25, 0.25, 0.25], ["Pt", "4a", 0, 0, 0], ["H", "24e", 0.2251, 0, 0]], "relaxed_in": "r²SCAN", "starting_structure": "a calculated one from the Materials Project"}, "ground_state": {"method": "r²SCAN", "program": "our DFT code", "energy_above_hull_meV_per_atom": 0, "magnetic_order": "none"}, "notes_on_the_results": {"notes": ["Charges from +1 to −1 were calculated, in a supercell of 72 atoms whose images lie 10.3 Å apart. There, at one mean-value k-point, away from Γ, VASP relaxed 13 defect structures with PBEsol, and then, with r²SCAN, the best at each charge that the defect held. A relaxation stops, often at its first step in the second functional, once it is predicted to gain under 4 meV more in the first or 8 meV in the second, and that gain is counted. One that runs out of steps may have up to 50 meV left. The size correction (after Kumagai and Oba) uses a static permittivity of 6.6.", "VASP then ran HSE06 on three of the defect's structures and on the perfect cell, with the atoms held. Those are the states that were stable in r²SCAN or might become so, and the hybrid hasn't tested any other charge. The valence-band top is the perfect cell's highest level, moved by r²SCAN's step from its k-point to the true top, and the gap of 4.6 eV is HSE06's by our DFT code. These values leave out spin–orbit coupling, which narrows the ground state's gap by 0.15 eV.", "As the Fermi level rises through the gap, the defect's charge goes from +1 to 0. (+1/0) is shallow: no deeper state of its electron was found, and a hydrogen-like model with a calculated band mass of 0.42 free-electron masses binds it by roughly 0.13 eV. No negative state was found to be stable in the gap (though −1 misses by only 0.08 eV).", "Counting from the valence-band top, the study from r²SCAN's energies, in the same gap, has (+1/0) shallow, about 0.13 eV from the conduction-band bottom by a hydrogen-like model.", "At a charge of +1, it has 12 H at 2.41 to 2.47 Å, where Na had 12 H at 2.58 Å.", "This method can miss carriers that trap themselves on low-spin Co in its oxides, so it may miss one on Pt here, and a shallow level may in truth be deep. At a charge of −1 the extra electrons spread widely from each of the search's usual starting structures that settled in PBEsol, whose conduction band lies too low. So four distorted starting structures were relaxed again at a k-point where that band lies 0.58 eV higher. The lowest structure that kept those electrons localised was relaxed in r²SCAN at the usual k-point, and kept them there too."], "on_the_method": {"known_error": "Twenty donors' levels were 0.13 eV from measured ones on average, but the eight deeper than 0.1 eV were 0.3 off and the worst 1.2."}}, "run_times": {"this_property": ["Our DFT code, r²SCAN single point (9 atoms, 5×5×5 k-mesh): 3 s on 4 vCPUs (Intel Xeon 6975P-C).", "Our DFT code, HSE06 single point with band energies (9 atoms, 4×4×4 k-mesh, bands at 1 k-point): 6 s on 16 vCPUs (Intel Xeon).", "Our DFT code, r²SCAN single point with band energies (9 atoms, 6×6×6 k-mesh, bands at 4 k-points): 5 s on 4 vCPUs (Intel Xeon).", "Our DFT code, r²SCAN DFPT Γ-point phonons, permittivity and Born charges with their ground state (9 atoms, 5×5×5 k-mesh, further k-points of its own for the field's response): 14 s on 4 vCPUs (Intel Xeon).", "pydefect, finite-size charge corrections, 15 runs: 2 to 3 s each on 4 vCPUs (AMD EPYC), summing to 42 s.", "Its runs, timed or not, include those on the perfect crystal, and the semilocal search for the defect's structures."]}}